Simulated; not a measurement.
{"formula": "SnP2O6", "space_group": "Pbca", "property": "Mössbauer parameters", "of": {"nucleus": "119Sn"}, "method": {"name": "r²SCAN+rVV10", "program": "dft", "known_error": "In our tests its isomer shifts missed 27 measured ones by 0.12 mm/s on average, and its splittings were typically a quarter off, and too large for tin(II)."}, "notes": ["The parameters are for atoms at rest. Velocities are for the γ ray of 23.87 keV. The splitting has the sign of eQVzz, for the excited level's tabulated quadrupole moment Q of −132 mb (Stone, IAEA, INDC(NDS)-0833, 2021).", "The isomer shift is against CaSnO₃ or SnO₂, from the density at the nucleus by a straight line that is fitted to the measured shifts of 27 sites. How well it ranks similar crystals hasn't been tested.", "Spin–orbit coupling is left out, which can move the gradients at and beside Sn. In our tests it moved some heavy elements' by next to nothing, and Bi's in Bi₂Se₃ by over half.", "The remaining notes are on the crystal's structure and ground state.", "The gap in r²SCAN+rVV10 is typically 20 to 30% too narrow, by our tests."], "values": {"sites": {"Sn": {"isomer_shift_mm_per_s": 3.51, "quadrupole_splitting_mm_per_s": 1.58, "Vzz_1e21_V_per_m2": -19.0, "asymmetry": 0.17, "Vzz_axis": "along c"}}}, "structure": {"cell": {"a": 7.329, "b": 9.11, "c": 16.162}, "sites": [["Sn", "8c", 0.0448, 0.0045, 0.1878], ["P", "8c", 0.115, 0.7024, 0.0793], ["P", "8c", 0.2306, 0.7434, 0.9103], ["O", "8c", 0.0711, 0.6551, 0.4007], ["O", "8c", 0.0951, 0.1576, 0.4323], ["O", "8c", 0.1309, 0.6337, 0.5866], ["O", "8c", 0.1918, 0.6118, 0.1474], ["O", "8c", 0.2005, 0.6512, 0.9937], ["O", "8c", 0.2246, 0.1396, 0.8424]], "relaxed_in": "r²SCAN+rVV10", "starting_structure": "a calculated one from the Materials Project"}, "ground_state": {"method": "r²SCAN+rVV10", "program": "dft", "energy_above_hull_meV_per_atom": 23, "magnetic_order": "none"}, "notes_on_the_results": {"notes": ["By Löwdin's projections, Sn's valence shell holds 1.78 s and 1.19 p electrons, of which the p orbital along the axis of Vzz holds 0.55 electrons, and the two across it 0.32 each on average. These counts move charge from anions to cations, so they compare only between sites with like neighbours, and to about 0.03 electron. In our tests such counts followed large changes of a gradient, but not always those of about 10%. In a few test crystals an s electron was worth about +3.6 mm/s of shift, and a p electron −0.4."]}, "run_times": {"this_property": ["r²SCAN+rVV10 single point with electric field gradients (72 atoms, 40 k-points): 62 s on 16 vCPUs (Intel Xeon).", "r²SCAN+rVV10 single point (72 atoms, 40 k-points): 65 s on 16 vCPUs (AMD EPYC).", "Together these used 34 vCPU-minutes."]}}